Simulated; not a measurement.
{"formula": "GeSe", "space_group": "Pnma", "property": "a dopant's or impurity's charge states, levels and formation energy", "of": {"defect": "interstitial K"}, "series": ["Guests between the atoms in GeSe (Pnma)", "K between the atoms in different crystals"], "results": {"r²SCAN+rVV10": {"method": {"name": "r²SCAN+rVV10 supercell at one k-point, searched from several starting structures in PBEsol, corrected for its size, and set against HSE06's band edges", "program": "VASP 6.6.1 for the supercells and the alignment of the band edges, and our DFT code for the host's permittivities, gap in HSE06 and competing phases, with our own scripts for the search, the relaxations and the size correction", "known_error": "As it's run here, against 10 measured levels of interstitials (all in Si or Ge), this method was 0.08 eV off on average, or 7% of the gap (18% at worst), where guessing mid-gap is 27% off. Any that it didn't find in the gap (2) count as at its edge. That passed our mark. The tests of the method as it's run here weren't blind: the calculation, and our rules for which values count, were refined after results on those cases had been seen, though nothing was fitted to them. Formation energies were checked only for 8 interstitial 3d metals in Si, and were 0.43 eV (16%) from measured ones on average, and mostly too low.", "formation_energies": "They are VASP's, and aren't shifted to our DFT code's, since no repeat in that code gave one. Only one of the host's elements is set by our DFT code's formation energy of the host. VASP's PAW files here are lighter, and on 247 binary compounds such files' formation energies differed from our DFT code's by 2% on average, but by up to 0.6 eV an ion in oxides."}, "values": {"stable_charges": null, "transition_levels": null, "formation_energy_with_fermi_level_at_valence_band_top_eV": null, "formation_energy_with_fermi_level_in_mid_gap_eV": null}}, "HSE06": {"method": {"name": "HSE06 supercell at one k-point, with the atoms relaxed from where r²SCAN+rVV10 left them after a search in PBEsol, and corrected for its size", "program": "Our DFT code, after the semilocal runs in VASP 6.6.1, with our own scripts for the search, the relaxations and the size correction", "known_error": "As it's run here, against 9 measured levels of interstitials (all in Si or Ge), this method was 0.13 eV off on average, or 12% of the gap (28% at worst), where guessing mid-gap is 26% off. Any that it didn't find in the gap (2) count as at its edge. That missed our pass mark, since it lacked over a fifth of the levels. It gave no value for 1 more. The tests of the method as it's run here weren't blind: the calculation, and our rules for which values count, were refined after results on those cases had been seen, though nothing was fitted to them."}, "values": {"stable_charges": null, "transition_levels": null}}, "DD-RSH-CAM": {"method": {"name": "DD-RSH-CAM supercell at one k-point, with the atoms relaxed from where r²SCAN+rVV10 left them after a search in PBEsol, and corrected for its size", "program": "Our DFT code, after the semilocal runs in VASP 6.6.1, with our own scripts for the search, the relaxations and the size correction", "known_error": "As it's run here, against 9 measured levels of interstitials (all in Si or Ge), this method was 0.23 eV off on average, or 20% of the gap (54% at worst), and mostly too high, where guessing mid-gap is 26% off. Any that it didn't find in the gap (2) count as at its edge. That missed our pass mark, since it lacked over a fifth of the levels. It gave no value for 1 more. The tests of the method as it's run here weren't blind: the calculation, and our rules for which values count, were refined after results on those cases had been seen, though nothing was fitted to them."}, "values": {"stable_charges": null, "transition_levels": null}}}, "explaining_quantities": {"about": "These are for the first supercell, and the charges that came out stable, except those whose energy is only an estimate. Each functional relaxes from the last one's structure, and stops once it's predicted to gain under 8 meV more (16 in r²SCAN, after its first step), so distances may be a few hundredths of an Å off its own minimum, or still the last one's. One k-point can split bonds that should be equal, by as much as 6% for a soft centre in a narrow gap, and so a splitting of that size doesn't show a real distortion. A guest's move off its site may be false too. Orbitals are Kohn–Sham ones at the supercell's one k-point, which misses the band edges, and count from that functional's own valence-band top with no correction for the cell's charge, so they aren't transition levels. The nearest atoms needn't all be bonded.", "host_band_edges_on_r²SCAN+rVV10's_structure_with_the_mean_potentials_aligned": {"r²SCAN+rVV10": {"valence_band_top_eV": 0.0, "conduction_band_bottom_eV": 1.02}, "HSE06": {"valence_band_top_eV": -0.15, "conduction_band_bottom_eV": 1.21}}, "r²SCAN+rVV10": {"moments_and_shares": "within VASP's atomic spheres", "by_charge": {"+1": {"is_settled": false, "nearest_atoms_Å": {"Se": [2.85, 2.99], "Ge": [2.95, 3.01, 3.12, 3.27]}, "largest_move_of_a_host_atom_Å": 1.08, "the_cell's_moment_μB": 0, "highest_filled_orbital": {"eV": -0.17, "percent_on_the_guest": 1}, "lowest_empty_orbital": {"eV": 1.33, "percent_on_the_guest": 2}}, "-1": {"is_settled": false, "nearest_atoms_Å": {"Se": [2.86, 3.25, 3.3], "Ge": [3.01, 3.08, 3.16, 3.2, 3.45]}, "largest_move_of_a_host_atom_Å": 1.15, "the_cell's_moment_μB": 0, "highest_filled_orbital": {"eV": 0.46, "percent_on_the_guest": 1}, "lowest_empty_orbital": {"eV": 1.37, "percent_on_the_guest": 1}}}}, "HSE06": {"moments_and_shares": "Hirshfeld's and Voronoi's, in our DFT code", "by_charge": {"+1": {"is_settled": false, "nearest_atoms_Å": {"Se": [2.86, 3.0], "Ge": [2.97, 3.04, 3.13, 3.29]}, "largest_move_of_a_host_atom_Å": 1.06, "the_cell's_moment_μB": 0, "highest_filled_orbital": {"eV": -0.16, "percent_on_the_guest": 1}, "lowest_empty_orbital": {"eV": 1.71, "percent_on_the_guest": 1}}, "-1": {"is_settled": false, "nearest_atoms_Å": {"Se": [2.87, 3.26, 3.33], "Ge": [3.03, 3.11, 3.17, 3.22, 3.5]}, "largest_move_of_a_host_atom_Å": 1.13, "the_cell's_moment_μB": 0, "highest_filled_orbital": {"eV": 0.5, "percent_on_the_guest": 1}, "lowest_empty_orbital": {"eV": 1.75, "percent_on_the_guest": 1}}}}, "DD-RSH-CAM": {"moments_and_shares": "Hirshfeld's and Voronoi's, in our DFT code", "by_charge": {"+1": {"is_settled": false, "nearest_atoms_Å": {"Se": [2.86, 3.0], "Ge": [2.97, 3.04, 3.13, 3.29]}, "largest_move_of_a_host_atom_Å": 1.06, "the_cell's_moment_μB": 0, "highest_filled_orbital": {"eV": -0.13, "percent_on_the_guest": 1}, "lowest_empty_orbital": {"eV": 1.65, "percent_on_the_guest": 2}}, "-1": {"is_settled": false, "nearest_atoms_Å": {"Se": [2.87, 3.26, 3.32], "Ge": [3.03, 3.1, 3.18, 3.22, 3.5]}, "largest_move_of_a_host_atom_Å": 1.14, "the_cell's_moment_μB": 0, "highest_filled_orbital": {"eV": 0.5, "percent_on_the_guest": 1}, "lowest_empty_orbital": {"eV": 1.7, "percent_on_the_guest": 1}}}}}, "structure": {"host": {"relaxed_in": "r²SCAN+rVV10", "relaxed_by": "our DFT code", "cell": {"a": 10.967, "b": 3.797, "c": 4.549}, "sites": [["Ge", "4c", 0.1245, 0.25, 0.1161], ["Se", "4c", 0.3517, 0.25, 0.9891]], "starting_structure": "a measured one from the Crystallography Open Database"}, "defect_in_r²SCAN+rVV10": {"supercell_vectors_Å": [[0.0, -3.797, -9.098], [0.0, -11.391, 0.0], [-10.967, 0.0, -4.549]], "the_16_nearest_atoms_from_the_guest_by_charge_Å": {"+1, not settled": [["Se", 2.75, 0.36, 0.16], ["Se", -2.28, -1.61, -0.6], ["Ge", -1.78, 0.35, -2.32], ["Se", -1.87, 2.27, -0.53], ["Ge", 1.89, -1.55, 1.76], ["Ge", -1.43, 0.4, 2.74], ["Ge", 1.76, 2.19, 1.67], ["Ge", 1.48, -1.54, -2.96], ["Se", 1.84, -3.38, -0.02], ["Ge", 1.35, 2.21, -2.98], ["Ge", -1.52, -3.41, -2.16], ["Se", -3.86, 0.37, 2.04], ["Ge", -1.2, -3.39, 2.59], ["Se", 1.75, 4.11, -0.03], ["Se", 1.7, 0.37, 4.46], ["Ge", -4.23, 2.24, 0.3]], "-1, not settled": [["Se", 2.61, 1.04, 0.11], ["Se", -2.58, -1.06, -0.62], ["Ge", 1.46, -1.13, 2.37], ["Ge", -1.88, 0.82, -2.29], ["Ge", 1.29, -0.49, -2.84], ["Ge", -1.67, 0.93, 2.57], ["Se", 1.55, -2.86, -0.03], ["Se", -1.82, 2.7, -0.5], ["Ge", 1.23, 2.07, -2.47], ["Ge", 1.59, 2.75, 1.62], ["Ge", -1.7, -2.84, -2.19], ["Ge", -1.49, -2.85, 2.47], ["Se", 3.91, -1.04, 2.22], ["Se", 3.72, -0.96, -2.56], ["Se", 1.53, 0.85, 4.28], ["Se", -4.11, 0.95, 1.98]]}}}, "notes": {"on all the methods": ["Charges from +1 to −1 were calculated, in a supercell of 48 atoms whose images lie 9.9 Å apart. There, at one mean-value k-point, away from Γ, VASP relaxed eleven defect structures with PBEsol, and then, with r²SCAN+rVV10, the best at each charge that the defect held. A relaxation stops, often at its first step in the second functional, once it is predicted to gain under 4 meV more in the first or 8 meV in the second (16 after its first step), and that gain is counted. One that runs out of steps may have up to 50 meV left. The size correction (after Kumagai and Oba) uses a static permittivity of 17 to 22 by axis.", "At a charge of +1 and −1 at least one starting structure didn't settle, or moved atoms too far out for this cell, and is left out. At a charge of −1 the defect has more electrons than its kind usually holds. The extra electrons may be trapped on the host's atoms beside it, and no run shows whether they would be lower if trapped far away.", "Only its likeliest places were calculated, so a lower one may have been missed.", "A guest that takes a host atom's site, and leaves that atom between the others, can count as this defect too, but the search often misses such forms. The values aren't compared with those of the two as separate defects, which may cost less.", "Only the nearest neighbours are listed, so longer bonds may be left out.", "Every value leaves out spin–orbit coupling, which in r²SCAN+rVV10 narrows the host's gap by 0.02 eV (2%).", "The host was relaxed with its symmetry kept. On a coarser k-mesh that both codes took, VASP's gap with the supercell's PAW files differs from our DFT code's in HSE06 by −0.004 eV (−0.3%), and in DD-RSH-CAM by +0.037 eV (+2.8%).", "DD-RSH-CAM's share of exact exchange comes from the electronic permittivity in r²SCAN, and wasn't made self-consistent. Fitted to the screening in the random-phase approximation on r²SCAN's bands, its inverse range is 1.23 Å⁻¹.", "The search can miss a lower structure. In the quickest 59 settled defects of a random sample, twelve further random starting structures at each charge that they held lowered the least energy at some Fermi level by over 0.1 eV in 8, in r²SCAN's first supercell, and by up to 1.3 eV (26% of that gap). This record's search had no such random structures.", "These energies are the first supercell's alone, at one k-point. ", "To scale any error here, 0.1 eV is 7.4% of this crystal's gap in HSE06. The tests and other runs of ours that the methods' notes cite mostly used earlier builds of the programs."], "on r²SCAN+rVV10": ["The band edges are HSE06's, by our DFT code, 1.4 eV apart, with the top placed by VASP. Aligned by the mean electrostatic potential, HSE06's valence-band top lies 0.15 eV below r²SCAN+rVV10's, and its conduction-band bottom 0.19 eV above r²SCAN+rVV10's, whose gap is 1.02 eV with the supercell's settings. Unless it is said below, a deep level stays put while those edges move, so its depth changes by that edge's shift.", "The defect's levels aren't settled, since at a charge of +1 and −1 a rearrangement reached the far half of the cell. Started from the same rearrangement, the perfect supercell gains nothing that matters in PBEsol, so the rearrangement is the defect's own, and reaches too far for this cell.", "The study goes on without counting those runs of the defect, so none of the numbers below is settled. As the Fermi level rises through the gap, the defect's charge goes from +1 to −1. (+1/−1) lies 1.05 eV above the valence-band top and 0.30 eV below the conduction-band bottom. It takes more than one electron at once (negative U), and there the charge 0 lies 0.12 eV higher.", "Formation energy, not settled: 3.37 eV with the Fermi level in mid-gap (2.69 eV at the valence-band top and 3.44 eV at the conduction-band bottom), under the conditions of growth that favour the defect most, with a chemical potential, counted from the element at 0 K, of −2.56 eV for K, in equilibrium with solid GeSe₂ from the Materials Project and solid KGe₂Se₄ (structure by analogy). These energies put the crystal 12 meV per atom above its competing phases of other formulas, which is within the functional's error, so it is taken as level with them, which narrows the chemical potentials' range or fixes them.", "At a charge of −1 the defect can capture a hole from the valence-band top, which frees 0.93 eV. Its luminescence isn't settled, since its levels aren't, so these numbers are only for information. The atoms then move, by 5.5 amu^½ Å in mass-weighted distance, and give 0.28 eV to phonons, so the emission peaks at 0.65 eV. Of that relaxation, 0.04 eV is the correction for the cell's size, mostly for the ions' polarisation beyond it. The motion and its forces are only those within the cell. By the forces that set off that motion, the phonons' mean energy is 14 meV, and so the Huang–Rhys factor is 20. That makes the band 0.15 eV wide at half its height in the cold, and 0.29 eV at 300 K. The two states' parabolas cross 0.38 eV up, which is the classical barrier to capture without light. Any error in HSE06's gap passes into these energies. This capture is at the level (0/−1), 0.93 eV above the valence-band top and 0.42 eV below the conduction-band bottom. That isn't among the levels above, since the state at a charge of 0 misses being stable by 0.12 eV where it comes nearest. In that state, with one unpaired electron and 35% of the atoms' spin on one Ge, it has 4 Se at 2.81 to 3.36 Å and 4 Ge at 3.01 to 3.31 Å, and 2 Se atoms have moved 0.9 to 1.0 Å away from it.", "These further numbers aren't settled. States at a charge of +1 and −1 aren't counted, since a rearrangement reached the far half of the cell. If they are counted, then by r²SCAN+rVV10's own states, at +1, 0 and −1, the charge is +1 throughout the gap, and the uncounted state at a charge of −1 misses being stable by 0.19 eV. The formation energy in mid-gap is then 2.31 eV, under the conditions of growth that favour the defect most.", "The chemical potentials rest on energies at 0 K in r²SCAN+rVV10, by our DFT code, of the elements, the host and any competing phases, each relaxed within its symmetry and searched for lower magnetic states in small cells. Those phases were picked from lists of known and predicted crystals by earlier calculations and learned potentials' estimates, so one may have been missed. Unmeasured cells that seem to be only the host with a little of the guest weren't counted."], "on HSE06": ["The defect's levels aren't settled, since at a charge of +1 and −1 a rearrangement reached the far half of the cell. Started from the same rearrangement, the perfect supercell gains nothing that matters in PBEsol, so the rearrangement is the defect's own, and reaches too far for this cell. The study goes on without counting those runs of the defect, so none of the numbers below is settled.", "Our DFT code then relaxed the perfect cell and five of the defect's structures in HSE06, on the same lattice but without dispersion forces. The perfect cell's atoms moved by up to 0.01 Å, which gained 0.01 eV, and the defect's structures were given the same moves beforehand. The valence-band top and the gap of 1.37 eV are HSE06's by our DFT code for the crystal's own cell, whose atoms were relaxed likewise, but on a k-mesh and with its symmetry kept. That widened the gap by 0.01 eV.", "At each structure's end our DFT code searched for a lower electronic state, with the net spin free. The atoms were held in that search, so it can miss a state that is lower only once they have moved. For the states that count it found none more than 0.03 eV lower.", "As the Fermi level rises through the gap, the defect's charge goes from +1 to −1. (+1/−1) lies 1.15 eV above the valence-band top and 0.21 eV below the conduction-band bottom. It takes more than one electron at once (negative U), and there the charge 0 lies 0.17 eV higher.", "Counting from the valence-band top, the study from r²SCAN+rVV10's energies, in HSE06's gap of 1.36 eV on r²SCAN's structure, has (+1/−1) at 1.05 eV.", "The defect's own relaxation in HSE06 gained 0.02 eV at +1, 0.03 eV at 0 and 0.04 eV at −1.", "At a charge of −1 the defect can capture a hole from the valence-band top, which frees 0.98 eV. Its luminescence isn't settled, since its levels aren't, so these numbers are only for information. The atoms then move, by 5.7 amu^½ Å in mass-weighted distance, and give 0.29 eV to phonons, so the emission peaks at 0.69 eV. Of that relaxation, 0.04 eV is the correction for the cell's size, mostly for the ions' polarisation beyond it. The motion and its forces are only those within the cell. By the forces that set off that motion, the phonons' mean energy is 14 meV, and so the Huang–Rhys factor is 21. That makes the band 0.15 eV wide at half its height in the cold, and 0.29 eV at 300 K. The two states' parabolas cross 0.42 eV up, which is the classical barrier to capture without light. Any error in HSE06's gap passes into these energies. This capture is at the level (0/−1), 0.98 eV above the valence-band top and 0.39 eV below the conduction-band bottom. That isn't among the levels above, since the state at a charge of 0 misses being stable by 0.17 eV where it comes nearest. In that state, with one unpaired electron and 33% of the atoms' spin on one Ge, it has 4 Se at 2.81 to 3.37 Å and 4 Ge at 3.02 to 3.32 Å, and 2 Se atoms have moved 0.9 to 1.0 Å away from it.", "These further numbers aren't settled. States at a charge of +1 and −1 aren't counted, since a rearrangement reached the far half of the cell before the hybrid's own relaxation. If they are counted, then by HSE06's own states, at +1, 0 and −1, the charge is +1 throughout the gap, and the uncounted state at a charge of −1 misses being stable by 0.35 eV."], "on DD-RSH-CAM": ["The defect's levels aren't settled, since at a charge of +1 and −1 a rearrangement reached the far half of the cell. Started from the same rearrangement, the perfect supercell gains nothing that matters in PBEsol, so the rearrangement is the defect's own, and reaches too far for this cell. The study goes on without counting those runs of the defect, so none of the numbers below is settled.", "Our DFT code then relaxed the perfect cell and five of the defect's structures in DD-RSH-CAM, on the same lattice but without dispersion forces. The perfect cell's atoms moved by up to 0.01 Å, which gained 0.00 eV, and the defect's structures were given the same moves beforehand. The valence-band top and the gap of 1.31 eV are DD-RSH-CAM's by our DFT code for the crystal's own cell, whose atoms were relaxed likewise, but on a k-mesh and with its symmetry kept. That hardly changed the gap. DD-RSH-CAM's share of exact exchange falls from 100% at short range to 8% at long range, which is the inverse of the crystal's electronic permittivity, and is half way between at 0.4 Å.", "At each structure's end our DFT code searched for a lower electronic state, with the net spin free. The atoms were held in that search, so it can miss a state that is lower only once they have moved. For the states that count it found none more than 0.03 eV lower.", "As the Fermi level rises through the gap, the defect's charge goes from +1 to −1. (+1/−1) lies 1.12 eV above the valence-band top and 0.19 eV below the conduction-band bottom. It takes more than one electron at once (negative U), and there the charge 0 lies 0.15 eV higher.", "Counting from the valence-band top, the study from r²SCAN+rVV10's energies, in HSE06's gap of 1.4 eV, has (+1/−1) at 1.05 eV. That puts (+1/−1) 0.30 eV below HSE06's conduction-band bottom.", "The defect's own relaxation in DD-RSH-CAM gained 0.02 eV at +1, 0.02 eV at 0 and 0.04 eV at −1.", "At a charge of −1 the defect can capture a hole from the valence-band top, which frees 0.97 eV. Its luminescence isn't settled, since its levels aren't, so these numbers are only for information. The atoms then move, by 5.6 amu^½ Å in mass-weighted distance, and give 0.28 eV to phonons, so the emission peaks at 0.69 eV. Of that relaxation, 0.04 eV is the correction for the cell's size, mostly for the ions' polarisation beyond it. The motion and its forces are only those within the cell. By the forces that set off that motion, the phonons' mean energy is 13 meV, and so the Huang–Rhys factor is 21. That makes the band 0.14 eV wide at half its height in the cold, and 0.29 eV at 300 K. The two states' parabolas cross 0.43 eV up, which is the classical barrier to capture without light. Any error in DD-RSH-CAM's gap passes into these energies. This capture is at the level (0/−1), 0.97 eV above the valence-band top and 0.34 eV below the conduction-band bottom. That isn't among the levels above, since the state at a charge of 0 misses being stable by 0.15 eV where it comes nearest.", "These further numbers aren't settled. States at a charge of +1 and −1 aren't counted, since a rearrangement reached the far half of the cell before the hybrid's own relaxation. If they are counted, then by DD-RSH-CAM's own states, at +1, 0 and −1, the charge is +1 throughout the gap, and the uncounted state at a charge of −1 misses being stable by 0.40 eV."]}, "run_times": ["HSE06 single point, with a search for lower states, in our DFT code, 2 runs (48 to 49 atoms): 141 to 169 s each on 8 vCPUs (AMD EPYC).", "HSE06 relaxation, with a search for lower states, in our DFT code, 6 runs (48 to 49 atoms): 84 to 560 s each on 8 vCPUs (AMD EPYC, Intel Xeon).", "HSE06 band edges of the host in our DFT code (8 atoms): 8 s on 16 vCPUs (AMD EPYC).", "HSE06 relaxation of the host's own cell in our DFT code (8 atoms): 38 s on 8 vCPUs (Intel Xeon).", "HSE06 band edges of the host in our DFT code (8 atoms): 20 s on 8 vCPUs (AMD EPYC).", "DD-RSH-CAM single point, with a search for lower states, in our DFT code, 2 runs (48 to 49 atoms): 209 to 436 s each on 8 vCPUs (AMD EPYC, Intel Xeon).", "DD-RSH-CAM relaxation, with a search for lower states, in our DFT code, 6 runs (48 to 49 atoms): 121 to 683 s each on 8 vCPUs (AMD EPYC, Intel Xeon).", "DD-RSH-CAM band edges of the host in our DFT code (8 atoms): 10 s on 16 vCPUs (AMD EPYC).", "DD-RSH-CAM relaxation of the host's own cell in our DFT code (8 atoms): 96 s on 8 vCPUs (Intel Xeon).", "DD-RSH-CAM band edges of the host in our DFT code (8 atoms): 53 s on 8 vCPUs (Intel Xeon)."]}